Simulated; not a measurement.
{"formula": "Pr3Ga3Ge2O10S3", "space_group": "P-62c", "property": "relaxed structure and ground state", "method": {"name": "BLYP", "program": "our DFT code", "in_general": "The crystal is relaxed with density functional theory in our DFT code, a plane-wave PAW code, using BLYP, a GGA functional, with spin. DFT starts from a learned potential's guess (PET-MAD or PET-OMat) where that lies near the starting structure, and from the starting structure too where the guess goes far. A few collinear magnetic orders are tried wherever a moment survives, and the relaxation keeps the starting symmetry unless such an order lowers it. All this is at 0 K, for perfectly ordered crystals, without zero-point energy, spin–orbit coupling, a Hubbard U or long-range dispersion forces.", "caveats": ["Holding 4f in the core can leave false steps in formation energy against La and Lu, which keep it in the valence. We haven't measured them in BLYP. A frozen 4f shell overstates the lanthanides' contraction. In our r²SCAN tests against measured cells, insulators' volumes were typically 2% too large with Pr or Nd and 1 to 2% too small with Dy to Tm, against 0.5% too large with Y, La or Lu.", "Pr's filled 4f level can really lie above the anions' bands, and narrow the gap greatly. Pr₂O₃'s measured optical gap is 3.9 eV (quoted by Boust et al., arXiv:2110.00400), while in our test HSE06 gave 5.3 with that shell frozen.", "The starting structure is from Yan et al., Dalton Transactions, 2025, doi:10.1039/d5dt01100k, with one misprinted coordinate corrected.", "Our PAW files hold the 4f electrons of Pr in the core, as those of a trivalent ion, so its 4f moments and levels are left out unless a method treats that shell by name."]}, "notes": ["Pr is calculated as trivalent, with its 4f electrons held in the core, so their moment and levels are left out. Its PAW file is pslibrary's, regenerated by Quantum ESPRESSO 7.5's atomic code with an added f projector that was set by agreement with VASP."], "values": {"volume_Å3_per_atom": 16.71, "density_g_per_cm3": 4.89, "formation_energy_eV_per_atom": -2.148, "band_gap_eV": 2.86, "magnetic_order_without_4f_moments": "none"}, "structure": {"cell": {"a": 10.357, "c": 7.554}, "sites": [["Pr", "6h", 0.0275, 0.3879, 0.25], ["Ga", "6g", 0.8127, 0, 0], ["Ge", "4f", "1/3", "2/3", 0.0087], ["O", "2c", "1/3", "2/3", 0.25], ["O", "6g", 0.1783, 0, 0], ["O", "12i", 0.1588, 0.5075, 0.5348], ["S", "6h", 0.0236, 0.6989, 0.25]], "relaxed_in": "BLYP", "starting_structure": "a measured one, from a paper's table", "before_relaxation": {"space_group": "P-62c", "cell": {"a": 10.092, "c": 7.425}, "sites": [["Pr", "6h", 0.0239, 0.3814, 0.25], ["Ga", "6g", 0.8094, 0, 0], ["Ge", "4f", "1/3", "2/3", 0.0114], ["O", "2c", "1/3", "2/3", 0.25], ["O", "6g", 0.1764, 0, 0], ["O", "12i", 0.16, 0.5033, 0.5342], ["S", "6h", 0.0163, 0.6903, 0.25]]}}, "notes_on_the_results": {"notes": ["Relaxed Pr₃Ga₃Ge₂O₁₀S₃: space group P-62c, 42 atoms in the primitive cell, 16.71 Å³ per atom, 4.89 g/cm³", "Neighbours: Pr has 7 O at 2.40 to 3.04 Å and 2 S at 3.21 and 3.24 Å. Ga has 2 O at 1.89 Å (115° apart) and 2 S at 2.30 Å [GaO₂S₂ tetrahedron, angles 103 to 115°]. Ge has 4 O (3 at 1.76 and 1 at 1.82 Å) [GeO₄, with angles of 101 and 117°]. O1 has 2 Ge at 1.82 Å (180° apart) and 3 Pr at 3.04 Å. O2 has 2 Ga at 1.89 Å (125° apart) and 2 Pr at 2.78 Å. O3 has 1 Ge at 1.76 Å and 2 Pr at 2.40 and 2.52 Å. S has 2 Ga at 2.30 Å (110° apart) and 2 Pr at 3.21 and 3.24 Å. The shortest Ga–Ga distance is 3.36 Å, Pr–Ge 3.54 Å, Ge–Ge 3.65 Å, Pr–Ga 3.75 Å and Pr–Pr 3.81 Å.", "Formation energy: −2.148 eV per atom, from double hcp Pr (space group P6_3/mmc), α-Ga (space group Cmce), Ge (space group Fd-3m), O₂ molecules and orthorhombic S₈ (space group Fddd).", "Holding 4f in the core can leave false steps in formation energy against La and Lu, which keep it in the valence. We haven't measured them in BLYP. A frozen 4f shell overstates the lanthanides' contraction. In our r²SCAN tests against measured cells, insulators' volumes were typically 2% too large with Pr or Nd and 1 to 2% too small with Dy to Tm, against 0.5% too large with Y, La or Lu. Pr's filled 4f level can really lie above the anions' bands, and narrow the gap greatly. Pr₂O₃'s measured optical gap is 3.9 eV (quoted by Boust et al., arXiv:2110.00400), while in our test HSE06 gave 5.3 with that shell frozen.", "Magnetism: no moments survive from a start with parallel spins. Pr's 4f moment is left out, since its 4f electrons are held in the core.", "Band gap (BLYP): 2.86 eV. Whether it is direct is left open, since the calculated cell is nearly 2 copies of a smaller one, whose bands it folds together."]}, "run_times": {"this_calculation": ["The learned potential PET-OMat, first guess at the structure, which DFT may not use (42 atoms): 14 s on 4 vCPUs (AMD EPYC).", "Our DFT code, BLYP single point, 2 runs (42 atoms): 75 s (80 k-points) and 94 s (3×3×3 k-mesh, spin-polarised) on 4 vCPUs (AMD EPYC).", "Our DFT code, BLYP relaxation (42 atoms, 3×3×3 k-mesh, 10 steps): 2.1 min on 16 vCPUs (Intel Xeon).", "Our DFT code, BLYP single point with band energies, 2 runs (42 atoms, 3×3×3 k-mesh): 45 s (bands at 12 k-points) and 50 s (bands at 24 k-points) on 16 vCPUs (Intel Xeon).", "Together these used 71 vCPU-minutes."]}}